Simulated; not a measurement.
{"formula": "NdFe3(BO3)4", "space_group": "R32", "property": "infrared spectrum", "method": {"name": "r²SCAN+U (U = 2.5 eV on Fe), from the harmonic vibrations at Γ and the Born charges, with those charges from Berry phases, and with the electronic permittivity in HSE06", "program": "our DFT code", "known_error": "In our tests of r²SCAN on 200 measured infrared and Raman lines of 41 crystals, half of the frequencies were within 1.6% and nine in ten within 7%, soft ones worst, but no intensity was compared with a measurement; none of those tests used our PAW files with 4f in the core or was on a magnet."}, "notes": ["In our tests HSE06's electronic permittivity was 5% below the measured one in MnO, and 7 to 25% below PBEsol+U's in four oxides.", "By symmetry, the optical modes are 7A1, seen in Raman spectra alone; 12A2, seen in infrared spectra alone; and 19E, seen in both Raman and infrared spectra.", "Only a few kinds of bond are examined in naming a mode's motion, so it may also stretch others.", "The lines are at their harmonic, transverse frequencies. Stability away from Γ wasn't calculated. Intensities are areas, averaged over directions and for a mole of the formula as it's written. A relative one has the largest as 100, and is null where symmetry forbids the line. Brackets give the direction of the field that is absorbed. Only the main shares of the kinetic energy are given.", "The remaining notes are on the crystal's structure and ground state.", "Nd is calculated as trivalent, with its 4f electrons held in the core, so their moment and levels are left out. Its PAW file is pslibrary's, regenerated with an added f projector that was set by agreement with VASP.", "In our tests on oxides, the gap in r²SCAN with a U missed measured ones by 0.5 eV on average, and was about as often too wide as too narrow.", "r²SCAN+U can choose the wrong magnetic order, or give one to a crystal that really has none."], "caution": "Some of these results are doubtful; see the notes after them.", "structure": {"cell": {"a": 9.614, "c": 7.643}, "sites": [["Nd", "3a", 0, 0, 0], ["Fe", "9d", 0.5497, 0, 0], ["B", "3b", 0, 0, 0.5], ["B", "9e", 0.4472, 0, 0.5], ["O", "9e", 0.5906, 0, 0.5], ["O", "9e", 0.8564, 0, 0.5], ["O", "18f", 0.0249, 0.214, 0.1854]], "relaxed_in": "r²SCAN+U (U = 2.5 eV on Fe)", "starting_structure": "a measured one from the Crystallography Open Database"}, "values": {"infrared_active_lines": 31, "strongest_line_cm-1": 1199, "its_intensity_km_per_mol": 6916, "total_intensity_km_per_mol": 22532, "highest_polar_longitudinal_frequency_cm-1": 1427, "lines": [{"frequency_cm-1": 25, "symmetry": "A2 (∥ c)", "relative_intensity": 1, "raman_active": false, "kinetic_energy": "Nd 43%, O 42%"}, {"frequency_cm-1": 86, "symmetry": "E (⊥ c)", "relative_intensity": 2, "raman_active": true, "kinetic_energy": "Nd 54%, O 26%, Fe 17%"}, {"frequency_cm-1": 156, "symmetry": "E (⊥ c)", "relative_intensity": 0, "raman_active": true, "kinetic_energy": "Fe 49%, O 41%"}, {"frequency_cm-1": 158, "symmetry": "A2 (∥ c)", "relative_intensity": 2, "raman_active": false, "kinetic_energy": "O 48%, Fe 47%"}, {"frequency_cm-1": 175, "symmetry": "A1", "relative_intensity": null, "raman_active": true, "kinetic_energy": "Fe 54%, O 36%"}, {"frequency_cm-1": 188, "symmetry": "E (⊥ c)", "relative_intensity": 1, "raman_active": true, "kinetic_energy": "O 70%, Fe 20%"}, {"frequency_cm-1": 190, "symmetry": "A2 (∥ c)", "relative_intensity": 2, "raman_active": false, "kinetic_energy": "O 66%, Fe 26%"}, {"frequency_cm-1": 201, "symmetry": "A2 (∥ c)", "relative_intensity": 0, "raman_active": false, "kinetic_energy": "O 68%, Fe 16%"}, {"frequency_cm-1": 232, "symmetry": "E (⊥ c)", "relative_intensity": 0, "raman_active": true, "kinetic_energy": "O 53%, Fe 38%"}, {"frequency_cm-1": 253, "symmetry": "A2 (∥ c)", "relative_intensity": 7, "raman_active": false, "kinetic_energy": "O 53%, Fe 37%"}, {"frequency_cm-1": 257, "symmetry": "E (⊥ c)", "relative_intensity": 9, "raman_active": true, "kinetic_energy": "O 62%, Fe 32%"}, {"frequency_cm-1": 270, "symmetry": "E (⊥ c)", "relative_intensity": 6, "raman_active": true, "kinetic_energy": "O 58%, Fe 40%"}, {"frequency_cm-1": 294, "symmetry": "A1", "relative_intensity": null, "raman_active": true, "kinetic_energy": "O 68%, Fe 31%"}, {"frequency_cm-1": 299, "symmetry": "A2 (∥ c)", "relative_intensity": 6, "raman_active": false, "kinetic_energy": "O 73%", "motion": "shifts BO₃ groups"}, {"frequency_cm-1": 309, "symmetry": "E (⊥ c)", "relative_intensity": 16, "raman_active": true, "kinetic_energy": "O 80%"}, {"frequency_cm-1": 353, "symmetry": "E (⊥ c)", "relative_intensity": 3, "raman_active": true, "kinetic_energy": "O 82%"}, {"frequency_cm-1": 357, "symmetry": "A2 (∥ c)", "relative_intensity": 6, "raman_active": false, "kinetic_energy": "O 78%", "motion": "turns BO₃ groups"}, {"frequency_cm-1": 379, "symmetry": "E (⊥ c)", "relative_intensity": 0, "raman_active": true, "kinetic_energy": "O 67%, B 17%, Fe 15%", "motion": "stretches Fe–O"}, {"frequency_cm-1": 383, "symmetry": "E (⊥ c)", "relative_intensity": 34, "raman_active": true, "kinetic_energy": "O 77%, Fe 18%", "motion": "stretches Fe–O"}, {"frequency_cm-1": 386, "symmetry": "A2 (∥ c)", "relative_intensity": 4, "raman_active": false, "kinetic_energy": "O 72%", "motion": "shifts BO₃ groups"}, {"frequency_cm-1": 434, "symmetry": "E (⊥ c)", "relative_intensity": 0, "raman_active": true, "kinetic_energy": "O 78%, Fe 16%", "motion": "stretches Fe–O"}, {"frequency_cm-1": 469, "symmetry": "A1", "relative_intensity": null, "raman_active": true, "kinetic_energy": "O 79%", "motion": "stretches Fe–O"}, {"frequency_cm-1": 577, "symmetry": "E (⊥ c)", "relative_intensity": 0, "raman_active": true, "kinetic_energy": "O 89%", "motion": "bends BO₃ groups"}, {"frequency_cm-1": 621, "symmetry": "E (⊥ c)", "relative_intensity": 0, "raman_active": true, "kinetic_energy": "O 87%", "motion": "bends BO₃ groups"}, {"frequency_cm-1": 623, "symmetry": "A2 (∥ c)", "relative_intensity": 0, "raman_active": false, "kinetic_energy": "O 87%", "motion": "bends BO₃ groups"}, {"frequency_cm-1": 632, "symmetry": "A1", "relative_intensity": null, "raman_active": true, "kinetic_energy": "O 93%", "motion": "bends BO₃ groups"}, {"frequency_cm-1": 661, "symmetry": "E (⊥ c)", "relative_intensity": 2, "raman_active": true, "kinetic_energy": "O 81%, B 18%", "motion": "bends BO₃ groups"}, {"frequency_cm-1": 683, "symmetry": "A2 (∥ c)", "relative_intensity": 17, "raman_active": false, "kinetic_energy": "B 75%, O 25%", "motion": "bends BO₃ groups"}, {"frequency_cm-1": 731, "symmetry": "E (⊥ c)", "relative_intensity": 1, "raman_active": true, "kinetic_energy": "B 63%, O 37%", "motion": "bends BO₃ groups"}, {"frequency_cm-1": 739, "symmetry": "A2 (∥ c)", "relative_intensity": 3, "raman_active": false, "kinetic_energy": "B 73%, O 27%", "motion": "bends BO₃ groups"}, {"frequency_cm-1": 946, "symmetry": "A1", "relative_intensity": null, "raman_active": true, "kinetic_energy": "O 100%", "motion": "stretches B–O symmetrically"}, {"frequency_cm-1": 969, "symmetry": "E (⊥ c)", "relative_intensity": 0, "raman_active": true, "kinetic_energy": "O 99%", "motion": "stretches B–O symmetrically"}, {"frequency_cm-1": 988, "symmetry": "A1", "relative_intensity": null, "raman_active": true, "kinetic_energy": "O 99%", "motion": "stretches B–O symmetrically"}, {"frequency_cm-1": 1199, "symmetry": "E (⊥ c)", "relative_intensity": 100, "raman_active": true, "kinetic_energy": "B 75%, O 24%", "motion": "stretches B–O antisymmetrically"}, {"frequency_cm-1": 1226, "symmetry": "E (⊥ c)", "relative_intensity": 36, "raman_active": true, "kinetic_energy": "B 71%, O 28%", "motion": "stretches B–O antisymmetrically"}, {"frequency_cm-1": 1236, "symmetry": "A1", "relative_intensity": null, "raman_active": true, "kinetic_energy": "B 74%, O 26%", "motion": "stretches B–O antisymmetrically"}, {"frequency_cm-1": 1285, "symmetry": "A2 (∥ c)", "relative_intensity": 2, "raman_active": false, "kinetic_energy": "B 74%, O 26%", "motion": "stretches B–O antisymmetrically"}, {"frequency_cm-1": 1305, "symmetry": "E (⊥ c)", "relative_intensity": 63, "raman_active": true, "kinetic_energy": "B 73%, O 27%", "motion": "stretches B–O antisymmetrically"}]}, "ground_state": {"method": "r²SCAN+U", "program": "our DFT code", "energy_above_hull_meV_per_atom": 15, "magnetic_order_without_4f_moments": "antiferromagnetic"}, "notes_on_the_results": {"notes": ["The Born charges, as means over directions and each element's atoms, are 4.07 for Nd, 3.84 for Fe, 2.51 for B and −2.14 for O. A line's dipole needn't follow from the mean Born charges, since their principal values run from 0.68 to 3.62 for B and from −3.26 to −1.09 for O.", "The polar mode at 25 cm⁻¹ is so soft that a small error in the forces would move it far."]}, "run_times": {"this_property": ["Our DFT code, r²SCAN+U finite-difference Γ-point phonons with their ground state (40 atoms, 50 k-points, spin-polarised): 36 min on 16 vCPUs (AMD EPYC).", "Our DFT code, r²SCAN+U single point with Berry-phase polarisation, 25 runs (40 atoms, 4×4×4 k-mesh, spin-polarised): 19 s to 1.8 min each on 16 vCPUs, summing to 22 min.", "Our DFT code, HSE06 single point (40 atoms, 3×3×3 k-mesh, spin-polarised): 5.8 min on 16 vCPUs (AMD EPYC).", "Our DFT code, HSE06 DFPT permittivity and Born charges with their ground state (40 atoms, 3×3×3 k-mesh, spin-polarised): 27 min on 32 vCPUs (AMD EPYC).", "Together these used 31 vCPU-hours."]}}